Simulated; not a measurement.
{"formula": "Sr(VO)2(PO4)2", "space_group": "Fdd2", "property": "surface energy and band edges", "of": {"face": "(1 1 0)", "terminations": ["half a plane of O, with half a plane of Sr2V2 at 0.86 Å, half a plane of O at 1.60 Å and 2 O at 2.05 Å beneath it as cut", "half a plane of O, with half a plane of Sr2V2 at 0.86 Å, half a plane of O at 1.60 Å and 2 O at 2.05 Å beneath it as cut"]}, "method": {"name": "r²SCAN+U (U = 1 eV on V) on a slab", "program": "dft"}, "notes": ["The cut isn't flat, but goes round some atoms.", "The cut breaks 11.1 Sr–O (2.46 to 2.73 Å) and 8.3 V–O (1.62 to 2.06 Å) bonds per nm², for the two new faces together.", "The slab's two sides end in the same planes, but their atoms may lie differently, so its energy and stress are their means, and any pair of numbers has one for each.", "With a U, the d or f electrons at a face may have several states, and no other was sought.", "The slab is bare and stoichiometric. A learned potential (PET-OMat) chose its cut.", "The remaining notes are on the crystal's structure and ground state.", "r²SCAN+U can choose the wrong magnetic order, or give one to a crystal that really has none.", "A U can give moments to a compound with one d electron that really has none, as it does the metal SrVO₃, and VO₂, whose ions really pair."], "caution": "Some of these results are doubtful; see the notes after them.", "structure": {"cell": {"a": 11.894, "b": 15.987, "c": 7.257}, "sites": [["Sr", "8a", 0, 0, 0], ["V", "16b", 0.1108, 0.1185, 0.6052], ["P", "16b", 0.0001, 0.2094, 0.9949], ["O", "16b", 0.002, 0.084, 0.4934], ["O", "16b", 0.0102, 0.151, 0.8274], ["O", "16b", 0.0132, 0.3469, 0.6659], ["O", "16b", 0.103, 0.2324, 0.485], ["O", "16b", 0.1055, 0.2654, 0.0053]], "relaxed_in": "r²SCAN+U (U = 1 eV on V)", "starting_structure": "a measured one from the Crystallography Open Database", "slab": {"atoms": 150, "thickness_A": 23.9, "surface_cell": {"a": 7.26, "b": 9.96, "gamma": 90.0}}}, "values": {"mean_surface_energy_J_per_m2": null, "ionisation_energy_eV": null, "electron_affinity_eV": null}, "ground_state": {"method": "r²SCAN+U", "program": "dft", "energy_above_hull_meV_per_atom": 0, "magnetic_order": "ferromagnetic", "kind_of_order_is_decided_in_this_method": false}, "notes_on_the_results": {"notes": ["As cut, the slab has an electric field inside, from a polar cut or from charge that passes between its sides, and it wasn't relaxed. Another termination of this face needn't have one. Such a field tilts a slab's levels, and makes its energy depend on its thickness. So its figures are unreliable, and none is given as a value.", "The remaining notes are on the crystal's structure and ground state.", "The magnetic order is undecided, since the lowest states are too close to rank with confidence.", "The gap depends on the order: in r²SCAN+U and on the same k-points, another state, with opposed spins and no net moment, has a gap that is 0.12 eV wider."], "on_the_method": {"known_error": "None applies, since it gives no value."}}, "run_times": {"this_property": ["The learned potential PET-OMat, first guess at the structure, which DFT may not use (30 atoms): 9 s on 4 vCPUs (Intel Xeon).", "The learned potential PET-OMat, screening and relaxations of candidate slabs, 5 runs: from 1.7 min (at most 96 atoms, 1 face) to 5.6 min (at most 200 atoms, 6 faces) on 16 vCPUs, summing to 17 min.", "r²SCAN+U relaxation in a fixed cell, 5 runs (spin-polarised): from 43 s (30 atoms, 36 k-points, 6 steps) to 8.2 min (60 atoms, 6 k-points, cell with vacuum, 29 steps) on 16 vCPUs (AMD EPYC), summing to 15 min.", "r²SCAN+U single point, 11 runs (spin-polarised): from 26 s (30 atoms, 54 k-points) to 18 min (150 atoms, 9 k-points, cell with vacuum) on 16 vCPUs (AMD EPYC), summing to 38 min.", "r²SCAN+U single point (30 atoms, 36 k-points, spin-polarised): 52 s on 4 vCPUs (AMD EPYC).", "r²SCAN+U single point (90 atoms, 56 k-points, spin-polarised, cell with vacuum): 14 min on 32 vCPUs (Intel Xeon).", "r²SCAN+U single point with band energies (90 atoms, 9 k-points, bands at 20 k-points, spin-polarised, cell with vacuum): 4.0 min on 16 vCPUs (AMD EPYC).", "r²SCAN+U single point with band energies (30 atoms, 3×3×3 k-mesh, bands at 1 k-point, spin-polarised): 36 s on 4 vCPUs (AMD EPYC).", "HSE06 single point with band energies (30 atoms, 3×3×3 k-mesh, bands at 5 k-points, spin-polarised): 2.4 min on 16 vCPUs (AMD EPYC).", "HSE06 single point (60 atoms, 4 k-points, spin-polarised, cell with vacuum): 28 min on 16 vCPUs (AMD EPYC).", "r²SCAN+U single point (150 atoms, 48 k-points, spin-polarised, cell with vacuum): 96 min on 32 vCPUs (Intel Xeon).", "Together these used 87 vCPU-hours.", "These runs were for 4 cuts of its faces together."]}}